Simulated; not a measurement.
{"formula": "LiNiInF6", "space_group": "P4_2nm", "property": "effective masses", "method": {"name": "r²SCAN+U without spin–orbit coupling or phonons, as the bare bands' conductivity masses, averaged over each edge's carriers at 300 K", "program": "The DFT code and BoltzTraP2 26.3.1"}, "notes": ["A carrier's mass is the harmonic mean over directions.", "The distance to the next band is the least at one k-point, among the states within 0.1 eV of the edge.", "The masses are averaged over magnetic domains.", "Spin–orbit coupling on its heavy atoms can change the masses markedly.", "The moments are held in their order, which a real crystal may have lost at 300 K. Another order, even of nearly the same energy, can halve or double a heavy mass.", "Values are capped at 50 mₑ. A heavier mass is only rough, and the interpolation's noise can make it far too light.", "These masses can depend strongly on the U, and with the same U two codes differed by a quarter in one of our tests. Real carriers in such a crystal may hop as small polarons, which are left out.", "The remaining notes are on the crystal's structure and ground state.", "In our tests on five chlorides and bromides, the gap in r²SCAN with a U was up to 1.5 eV too narrow. We have tested no fluoride, whose gap may be several eV too narrow.", "r²SCAN+U can choose the wrong magnetic order, or give one to a crystal that really has none."], "caution": "Some of these results are doubtful; see the notes after them.", "structure": {"cell": {"a": 4.749, "c": 9.387}, "sites": [["Li", "2a", 0, 0, 0], ["Ni", "2a", 0, 0, 0.3312], ["In", "2a", 0, 0, 0.6658], ["F", "4c", 0.1908, 0.1908, 0.1667], ["F", "4c", 0.1976, 0.1976, 0.4938], ["F", "4c", 0.2018, 0.2018, 0.8339]], "relaxed_in": "r²SCAN+U (U = 2.4 eV on Ni)", "starting_structure": "a calculated one from the Alexandria database"}, "values": {"electron_mass_mₑ": 0.6, "electron_masses_by_direction_mₑ": {"in the ab plane": 0.61, "along c": 0.58}, "electron_density_of_states_mass_mₑ": 0.59, "effective_density_of_conduction_states_at_300_K_per_cm3": 1.1e+19, "distance_to_the_next_conduction_band_of_its_spin_eV": 0.69, "hole_mass_mₑ": "over 50", "hole_masses_by_direction_mₑ": {"in the ab plane": "over 50", "along c": "over 50"}, "hole_density_of_states_mass_mₑ": 35, "effective_density_of_valence_states_at_300_K_per_cm3": 5.3e+21, "distance_to_the_next_valence_band_of_its_spin_eV": 0.0}, "ground_state": {"method": "r²SCAN+U", "program": "dft", "energy_above_hull_meV_per_atom": 8, "magnetic_order": "antiferromagnetic"}, "notes_on_the_results": {"notes": ["Holes: 100 mₑ in the ab plane and 130 along c, with a harmonic mean of 110. Their density-of-states mass, with all bands and valleys, is 35.4 mₑ. Two bands of one spin meet at the edge, to within 5 meV.", "The magnetic cell is twice as large as the crystal's primitive cell. That folds the bands, so the next band can be the same one, brought from another wavevector.", "A check of the slopes at some points suggests that the interpolation makes the holes about 10% too heavy."], "on_the_method": {"known_error": "We have no test on magnets or on bands as narrow as its holes', whose masses depend strongly on the functional and the U, and whose real carriers often hop as small polarons."}}, "run_times": {"this_property": ["r²SCAN+U single point with band energies, 7 runs (36 atoms, 96 k-points, spin-polarised): from 48 s (bands at 38 k-points) to 2.8 min (bands at 160 k-points) on 16 vCPUs (AMD EPYC), summing to 16 min.", "BoltzTraP2, band interpolation and Boltzmann transport (36 atoms, 22 bands, 264 irreducible k-points): 6 s on 4 vCPUs (AMD EPYC).", "Together these used 4.3 vCPU-hours."]}}